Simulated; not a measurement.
{"formula": "Na2S2", "space_group": "P6_3/mmc", "property": "relaxed structure and ground state", "method": {"name": "SCAN", "program": "VASP 6.6.1", "in_general": "The crystal is relaxed with density functional theory in VASP, a plane-wave PAW code, using SCAN, a meta-GGA functional, with spin. DFT starts from a learned potential's guess (PET-MAD or PET-OMat) where that lies near the starting structure, and from the starting structure too where the guess goes far. A few collinear magnetic orders are tried wherever a moment survives, and the relaxation keeps the starting symmetry unless such an order lowers it. All this is at 0 K, for perfectly ordered crystals, without zero-point energy, spin–orbit coupling, a Hubbard U or long-range dispersion forces. VASP gives the energies, forces and stresses, and our own optimiser moves the atoms and the cell, with the stress corrected for the finite cutoff.", "caveats": ["This is β-Na₂S₂, one of its two hexagonal forms."]}, "notes": ["Its formula, as written here, counts as 2 formula units."], "structure": {"cell": {"a": 4.427, "c": 10.163}, "sites": [["Na", "2a", 0, 0, 0], ["Na", "2c", "1/3", "2/3", 0.25], ["S", "4f", "1/3", "2/3", 0.6436]], "relaxed_in": "SCAN", "starting_structure": "a calculated one from the Materials Project", "before_relaxation": {"space_group": "P6_3/mmc", "cell": {"a": 4.452, "c": 10.176}, "sites": [["Na", "2a", 0, 0, 0], ["Na", "2c", "1/3", "2/3", 0.25], ["S", "4f", "1/3", "2/3", 0.6442]]}}, "values": {"volume_Å3_per_atom": 21.56, "density_g_per_cm3": 2.12, "formation_energy_eV_per_atom": -1.02, "band_gap_eV": 1.6, "least_direct_gap_eV": 1.6, "magnetic_order": "none"}, "notes_on_the_results": {"notes": ["Relaxed Na₂S₂ (its formula unit is taken as NaS): space group P6_3/mmc, 8 atoms in the primitive cell, 21.56 Å³ per atom, 2.12 g/cm³", "Neighbours: Na1 has 6 S at 2.94 Å [NaS₆ octahedron, angles 82 to 98°]. Na2 has 6 S at 2.78 Å. S has 1 S at 2.16 Å and 6 Na (3 at 2.78 and 3 at 2.94 Å). The shortest Na–Na distance is 3.60 Å.", "Formation energy: −1.020 eV per atom, from bcc Na (space group Im-3m) and orthorhombic S₈ (space group Fddd).", "Magnetism: no moments survive from a start with parallel spins.", "Band gap (SCAN): 1.60 eV, direct, at Γ."]}, "run_times": {"this_calculation": ["VASP, SCAN single point, 2 runs (8 atoms): 53 s (32 k-points, spin-polarised, light settings) and 72 s (147 k-points) on 4 vCPUs (AMD EPYC).", "The learned potential PET-OMat, finite-difference Hessian to precondition DFT's relaxation (8 atoms): 8 s on 4 vCPUs (Intel Xeon).", "VASP, SCAN relaxation (8 atoms, 32 k-points, 3 steps): 2.1 min on 4 vCPUs (AMD EPYC).", "VASP, SCAN single point with band energies (8 atoms, 75 k-points, bands at 51 k-points): 2.9 min on 4 vCPUs (AMD EPYC).", "Together these used 29 vCPU-minutes."]}}